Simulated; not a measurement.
{"formula": "Fe2IrSi", "space_group": "F-43m", "property": "optical response and colour of a metal", "method": {"name": "r²SCAN", "program": "dft", "known_error": "In our tests on 21 metals, its reflectance near 633 nm missed the measured one by 4 percentage points in the median, but by 19 to 28 in copper, TiN and AuAl₂, and in an earlier test by 38 in VN."}, "notes": ["The spectrum is that of independent particles, without local fields or spin–orbit coupling. The free electrons' damping isn't calculated, but taken as 0.1 eV. The transitions between bands are smeared by 0.1 eV, and their lifetimes, which would smooth peaks and dips, are left out.", "A reflectance is a flat surface's at normal incidence, and the colour is that of its mirror reflection in daylight. They and ε are means over polarisations. The film is free-standing and has that mean ε, and the sunlight is AM1.5G. The sphere is far smaller than the wavelength, and a value for a range is a mean over photon energy. The dip is the lowest clear local minimum from 390 to 750 nm, and its place is only rough.", "These are the figures of the magnetic order that is given, and can change much with that order. The plasma energy and colour can be far off if the moments are false.", "The lowest plasmon is taken as the first energy at which ε₁ rises through zero with an ε₂ under 2, or under 5 if that zero is sharp. The strongest peak of energy loss can lie far higher. Over 8 eV ε₁ often grazes zero, so the plasmon can be many eV wide, and another zero could have counted. Its energy hasn't been tested against measurement.", "The remaining notes are on the crystal's structure and ground state.", "r²SCAN puts the magnetic metals Cr, Fe and Co too low in energy beside many of their compounds, so one that has been made can seem unstable, most of all where that element is among its competing phases.", "r²SCAN can give a metal moments that are too large, or that the real one lacks, and can choose the wrong order."], "structure": {"cell": {"a": 5.798}, "sites": [["Fe", "4a", 0, 0, 0], ["Fe", "4c", 0.25, 0.25, 0.25], ["Ir", "4b", 0.5, 0.5, 0.5], ["Si", "4d", 0.75, 0.75, 0.75]], "relaxed_in": "r²SCAN", "starting_structure": "a calculated one, made by putting other elements into a structure from the Materials Project or the Crystallography Open Database and relaxing it with the learned potential PET-OMat"}, "values": {"unscreened_plasma_energy_of_free_electrons_eV": 5.06, "lowest_plasmon_eV": 9.77, "interband_onset_eV": null, "reflectance_percent": {"450 nm": 46, "550 nm": 64, "633 nm": 62, "650 nm": 60}, "permittivity_at_633_nm": {"ε1": 3.0, "ε2": 36}, "dip_in_reflectance": {"wavelength_nm": 400, "reflectance_percent": 38}, "interband_ε2": {"0.5 eV": 22, "0.75 eV": 14, "1 eV": 13, "1.25 eV": 24, "1.5 eV": 20, "2 eV": 35, "3 eV": 10, "5 eV": 9.8}, "colour_CIELAB": {"L*": 83, "a*": -4, "b*": 14, "C*": 15}, "sunlight_absorbed_by_an_opaque_piece_percent": 44, "daylight_through_a_10_nm_film_percent": 18, "absorption_of_a_small_sphere_in_water_um2_per_um3": {"400 to 700 nm": 15, "700 to 1350 nm": 4.7}, "mean_interband_ε2_from_800_to_2500_nm": 18}, "ground_state": {"method": "r²SCAN", "program": "dft", "energy_above_hull_meV_per_atom": 29, "magnetic_order": "ferromagnetic"}, "notes_on_the_results": {"notes": ["The mean ε₁ first rises through zero at 0.95 eV, but with an ε₂ of 15 that is too damped to count as a plasmon. The lowest zero that is sharp, or has little loss, is the plasmon at 9.77 eV.", "Up to 8 eV, the mean ε₂ of the transitions between bands has local peaks of 36 at 1.9 eV and 19 at 3.5 eV. It is already over 1 at 0.3 eV, the lowest energy that is looked at, so no onset is given. A clear window, in which it stays under 1 just above the plasmon, is looked for only where the plasmon lies under 5 eV.", "Between 0.5 and 5 eV, a small sphere of it in water absorbs with its most prominent peak at 2.90 eV, where its cross-section for each volume is 24 μm² per μm³ and ε is 1.1 + 11i. By 5 eV that cross-section has risen further, to 43. The sphere's plasmon needs ε₁ near −3.5 and a small ε₂.", "The remaining notes are on the crystal's structure and ground state.", "The crystal lies 29 meV per atom above another structure of this formula, one from our own calculations in space group P4/nmm."]}, "run_times": {"this_property": ["r²SCAN single point with independent-particle optics (4 atoms, 16×16×16 k-mesh, 63 bands, k·p interpolation between the k-points, spin-polarised): 88 s on 4 vCPUs (AMD EPYC)."]}}